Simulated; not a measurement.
{"formula": "Gd2Ni12As7", "space_group": "P-6", "property": "Bader charges", "method": {"name": "r²SCAN, with Bader's analysis of the density", "program": "our DFT code", "known_error": "In our tests on over 100 crystals, our DFT code's and VASP's mean charges of an element differed by 0.01 e in the median, and by about 0.3 e at most, in perchlorates, where our DFT code's match a calculation with all the electrons."}, "notes": ["Sites are numbered by element in the order of the structure's list, and are given only where an element's atoms differ by 0.05 e or more.", "A Bader charge is not an oxidation state: in a salt it's usually smaller, and in an alloy it also counts how the atoms share the space.", "Our own script averages the atoms' charges, and gives any maximum of the density on a bond between two like atoms of a non-metal or metalloid to those atoms.", "Electrons between the atoms, as in an electride, count as an atom's unless the density has a maximum there.", "The remaining notes are on the crystal's structure and ground state.", "r²SCAN can choose the wrong magnetic order in a metal."], "caution": "The crystal's structure or ground state is in some doubt; see the notes after the results.", "values": {"mean_charges_e": {"Gd": 1.58, "Ni": 0.04, "As": -0.52}, "charges_of_unlike_sites_e": {"Ni1": -0.06, "Ni2": 0.03, "Ni3": -0.05, "Ni4": 0.24, "As1": -0.27, "As2": -0.55, "As3": -0.57}, "mean_basin_volumes_Å3": {"Gd": 16.1, "Ni": 11.6, "As": 16.5}}, "structure": {"cell": {"a": 9.299, "c": 3.827}, "sites": [["Gd", "1a", 0, 0, 0], ["Gd", "1d", "1/3", "2/3", 0.5], ["Ni", "3j", 0.1027, 0.3912, 0], ["Ni", "3j", 0.3882, 0.2049, 0], ["Ni", "3k", 0.0426, 0.7585, 0.5], ["Ni", "3k", 0.554, 0.1251, 0.5], ["As", "1e", "2/3", "1/3", 0], ["As", "3j", 0.0702, 0.6235, 0], ["As", "3k", 0.2626, 0.0352, 0.5]], "relaxed_in": "r²SCAN", "starting_structure": "a calculated one from the Open Quantum Materials Database"}, "ground_state": {"method": "r²SCAN", "program": "our DFT code", "energy_above_hull_meV_per_atom": 0, "magnetic_order": "ferrimagnetic", "kind_of_order_is_decided_in_this_method": false}, "notes_on_the_results": {"notes": ["The remaining notes are on the crystal's structure and ground state.", "The magnetic order is undecided, since the lowest states are too close to rank with confidence. Its opposed Gd moments are equal, as in an antiferromagnet, and it counts as ferrimagnetic only because no symmetry relates their sites."]}, "run_times": {"this_property": ["Our DFT code, r²SCAN single point with Bader charges (21 atoms, 468 k-points, spin-polarised): 11 min on 16 vCPUs (Intel Xeon)."]}}